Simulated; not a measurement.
{"formula": "K2BaAcF8", "space_group": "I-4m2", "property": "relaxed structure and formation energy", "method": {"name": "r²SCAN", "program": "dft", "known_error": "On oxides and halides in our tests, it missed measured formation enthalpies by 0.07 eV per atom and volumes by 1% on average."}, "notes": ["A learned potential took the relaxation's first steps, and DFT finished it. No distortion of lower symmetry was looked for, except any that an order of spins or orbitals brings, so the crystal may be unstable against one.", "The values with spin–orbit coupling rest on a further run, with no atom moved and the spins started along c. All the others leave it out.", "The hull is built from a list of measured and predicted phases of these elements, in the same method. Most of those were relaxed by a learned potential and then loosely by DFT, which in a few left the potential's cell as it was.", "A label such as K1 counts that element's sites, in the structure's order.", "The formation energy is relative to bcc K, bcc Ba, fcc Ac and F₂ molecules.", "Our list of phases has no other structure of this formula, so none was compared.", "Actinium has no stable isotope, so this crystal is radioactive.", "r²SCAN can give a metal moments that are too large, or that the real one lacks, and can choose the wrong order."], "caution": "Some of these results are doubtful; see the notes after them.", "structure": {"cell": {"a": 6.129, "c": 12.176}, "sites": [["K", "2a", 0, 0, 0], ["K", "2c", 0, 0.5, 0.25], ["Ba", "2b", 0, 0, 0.5], ["Ac", "2d", 0, 0.5, 0.75], ["F", "16j", 0.2291, 0.2612, 0.63]], "relaxed_in": "r²SCAN", "before_relaxation": {"source": "a calculated one from the Alexandria database", "space_group": "I-4m2", "cell": {"a": 6.226, "c": 12.331}, "sites": [["K", "2a", 0, 0, 0], ["K", "2c", 0, 0.5, 0.25], ["Ba", "2b", 0, 0, 0.5], ["Ac", "2d", 0, 0.5, 0.75], ["F", "16j", 0.2267, 0.2624, 0.6307]]}}, "values": {"formation_energy_eV_per_atom": -3.505, "energy_above_hull_meV_per_atom": 78, "cohesive_energy_eV_per_atom": 4.7, "band_gap_eV": 0.0, "states_at_fermi_level_per_eV_per_atom": null, "unenhanced_sommerfeld_coefficient_mJ_per_K2_per_mol_of_atoms": null, "density_g_per_cm3": 4.32, "volume_Å3_per_atom": 19.06, "magnetic_order": "ferromagnetic", "kind_of_order_is_decided_in_this_method": false, "net_moment_μB_per_formula_unit": 1.0, "formation_energy_with_spin_orbit_eV_per_atom": -3.514, "band_gap_with_spin_orbit_eV": 0.0, "states_at_fermi_level_with_spin_orbit_per_eV_per_atom": null, "dimensions_of_bonding": 3, "is_polar": false, "nearest_neighbours_Å": {"Ac–F": 2.5, "Ba–F": 2.65, "K–F": 2.72}, "neighbours": {"K1": "8 F at 2.72 Å [KF₈ cube]", "K2": "8 F at 2.73 Å [KF₈ cube]", "Ba": "8 F at 2.65 Å [BaF₈ cube]", "Ac": "8 F at 2.50 Å [AcF₈ cube]", "F": "1 Ac at 2.50 Å, 1 Ba at 2.65 Å and 2 K at 2.72 and 2.73 Å"}, "lowest_mixture_of_other_formulas": [{"formula": "KAcF4", "space_group": "Cm", "share_of_atoms": 0.5, "formation_energy_eV_per_atom": -4.051, "structure_is_by_analogy": true}, {"formula": "BaF2", "space_group": "Fm-3m", "share_of_atoms": 0.25, "formation_energy_eV_per_atom": -4.183, "structure_is_from": "the Materials Project"}, {"formula": "KF2", "space_group": "I4/mmm", "share_of_atoms": 0.25, "formation_energy_eV_per_atom": -2.048, "structure_is_from": "our own calculations"}], "energy_above_that_mixture_meV_per_atom": 78}, "notes_on_the_results": {"notes": ["Through its 8 F, Ba shares edges with 4 Ac. Through its 8 F, Ac shares edges with 4 Ba. That count leaves out K.", "The relaxed crystal is itself among the listed phases, one from Alexandria.", "The magnetic order is undecided, since a rougher run with opposed spins, which are slight within the atomic spheres, ended near or below parallel spins and wasn't followed up.", "Its Fermi level lies less than 0.1 eV below a gap of about 7.6 eV, with 1 hole between them for every 12 atoms. The crystal's carriers and moments are those of holes in its anions' p bands. A functional without exact exchange spreads such holes too far, and so can a hybrid on the same symmetric structure. A real crystal would probably trap them, on single anions or in bonds between two, and not be a magnetic metal.", "No value is given for the states at the Fermi level or the Sommerfeld coefficient, since the states vary too steeply with energy there for an average to describe them."]}, "run_times": {"relaxation_and_ground_state": ["The learned potential PET-MAD, first guess at the structure, which DFT may not use (12 atoms): 16 s on 4 vCPUs (Intel Xeon).", "r²SCAN single point, 10 runs (12 atoms): from 12 s (75 k-points, light settings) to 6.4 min (75 k-points, spin-polarised, light settings) on 4 vCPUs (Intel Xeon), summing to 18 min.", "r²SCAN single point, 2 runs (spin-polarised): 45 s (24 atoms, 64 k-points, light settings) and 71 s (12 atoms, 392 k-points) on 16 vCPUs (Intel Xeon).", "r²SCAN relaxation (12 atoms, 200 k-points, spin-polarised, 5 steps): 1.7 min on 16 vCPUs (Intel Xeon).", "r²SCAN single point with band energies, 2 runs (12 atoms, 392 k-points, spin-polarised): 60 s (bands at 3 k-points) and 74 s (bands at 112 k-points) on 16 vCPUs (Intel Xeon).", "r²SCAN single point with density of states (12 atoms, 75 k-points, 600-point k-mesh for the density of states, spin-polarised): 39 s on 16 vCPUs (Intel Xeon).", "r²SCAN+SOC single point with density of states (12 atoms, 75 k-points, 600-point k-mesh for the density of states): 2.9 min on 16 vCPUs (Intel Xeon).", "Together these used 3.8 vCPU-hours."]}}